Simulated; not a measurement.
{"formula": "BaAg2Bi2", "space_group": "P4/nmm", "property": "plasma frequency and Fermi velocity", "method": {"name": "r²SCAN+rVV10", "program": "The DFT code and BoltzTraP2 26.3.1", "known_error": "In our tests on 28 metals, its plasma frequencies missed the measured ones by 13% in the median and were mostly too high, most of all in the magnets Fe and FeSn, at 1.7 and 2.6 times the measured."}, "notes": ["BoltzTraP2 interpolated the bands from 1245 irreducible k-points. The sums over the Fermi surface are at 300 K, without spin–orbit coupling. The plasma frequency is Drude's, unscreened. All electrons are taken to have one mean free path λ, which isn't calculated. Correlations that make electrons heavier are left out."], "caution": "The crystal's structure or ground state is in some doubt; see the notes after the results.", "structure": {"origin_choice": 2, "cell": {"a": 4.889, "c": 12.046}, "sites": [["Ba", "2c", 0.25, 0.25, 0.2379], ["Ag", "2a", 0.75, 0.25, 0], ["Ag", "2c", 0.25, 0.25, 0.6375], ["Bi", "2b", 0.75, 0.25, 0.5], ["Bi", "2c", 0.25, 0.25, 0.8685]], "relaxed_in": "r²SCAN+rVV10", "starting_structure": "a calculated one from the Open Quantum Materials Database"}, "values": {"plasma_frequency_eV": 4.0, "rms_fermi_velocity_1e5_m_per_s": 7.58, "resistivity_times_mean_free_path_1e-16_ohm_m2": 25.1, "lowest_plasma_frequency_eV": 1.62, "highest_plasma_frequency_eV": 4.76, "resistivity_times_mean_free_path_along_best_axis_1e-16_ohm_m2": 18.1, "resistivity_times_mean_free_path_along_worst_axis_1e-16_ohm_m2": 111}, "ground_state": {"method": "r²SCAN+rVV10", "program": "dft", "energy_above_hull_meV_per_atom": 18, "magnetic_order": "none"}, "notes_on_the_results": {"notes": ["The plasma frequency is 4.76 eV in the ab plane and 1.62 along c, with a root mean square of 4.00. On their own k-mesh, these sums have 0.31 states per eV and atom at the Fermi level.", "The resistivity times λ is 18.1 × 10⁻¹⁶ Ω m² in the ab plane and 111 along c, with a harmonic mean of 25.1.", "The remaining notes are on the crystal's structure and ground state.", "Learned potentials relaxed some other structures of this formula and put them higher, and DFT didn't calculate them, so one may still be lower."]}, "run_times": {"this_property": ["r²SCAN+rVV10 single point with band energies, 9 runs (10 atoms, 192 k-points): from 7 s (bands at 40 k-points) to 51 s (bands at 1,245 k-points) on 16 vCPUs, summing to 4.0 min.", "BoltzTraP2, band interpolation and Boltzmann transport, 5 runs (10 atoms, 6 bands): from 6 s (40 irreducible k-points) to 11 s (1,245 irreducible k-points) on 4 vCPUs (AMD EPYC), summing to 39 s.", "Together these used 67 vCPU-minutes."]}}